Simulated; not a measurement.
{"formula": "HfTi3N4", "space_group": "Pm-3m", "property": "core-level shift in X-ray photoemission", "of": {"line": "N 1s", "reference": "TiN, in space group 225"}, "method": {"name": "r²SCAN without spin–orbit coupling, with a core electron lifted to the Fermi level on one atom in a supercell of 64 atoms, and the valence electrons relaxed (ΔSCF). Our own script subtracts the reference crystal's result", "program": "VASP 6.6.1", "known_error": "In our tests on 43 lines of metals it missed the measured shifts by 0.3 eV on average, and Pd's and Pt's in intermetallics were about 0.6 too high."}, "notes": ["The sites of N are numbered as the structure lists them, and a value without a site is the mean over its atoms.", "A positive shift is a higher binding energy than the reference's. The initial-state part is from the level's depth in the ground state, and the screening part is positive where the hole is screened less well than in the reference. Satellites, vibrations and surfaces are left out.", "The level's depth is from the crystal's own cell, and the screening part from two runs of the supercell with the same settings, with the hole and without. There the hole's atom is a species of its own, and the others may have softer PAW files.", "The reference was calculated at its measured structure."], "caution": "The crystal's structure or ground state is in some doubt; see the notes after the results.", "values": {"binding_energy_from_the_fermi_level_eV": 397.29, "binding_energy_shift_eV": 0.12, "initial_state_part_eV": 0.04, "screening_part_eV": 0.08, "binding_energy_from_the_fermi_level_by_site_eV": {"N1": 397.18, "N2": 397.32}, "binding_energy_shift_by_site_eV": {"N1": 0.01, "N2": 0.15}, "initial_state_part_by_site_eV": {"N1": 0.08, "N2": 0.03}, "screening_part_by_site_eV": {"N1": -0.07, "N2": 0.13}, "counted_from": "the Fermi level", "reference_counted_from": "the Fermi level"}, "structure": {"cell": {"a": 4.325}, "sites": [["Hf", "1a", 0, 0, 0], ["Ti", "3c", 0, 0.5, 0.5], ["N", "1b", 0.5, 0.5, 0.5], ["N", "3d", 0.5, 0, 0]], "relaxed_in": "r²SCAN", "starting_structure": "an ordered model of a disordered alloy, made by putting other elements into a structure from the Materials Project or the Crystallography Open Database and relaxing it with the learned potential PET-OMat"}, "ground_state": {"method": "r²SCAN", "program": "our DFT code", "energy_above_hull_meV_per_atom": 37, "magnetic_order": "none"}, "notes_on_the_results": {"notes": ["The remaining notes are on the crystal's structure and ground state.", "Another structure of this formula, one from Alexandria in space group Cmmm, lies 6 meV per atom below the crystal."]}, "run_times": {"this_property": ["VASP, r²SCAN ground state with its core levels, 2 runs: 27 s (8 atoms, 1,024 k-points) and 46 s (2 atoms, 22×22×22 k-mesh) on 16 vCPUs (AMD EPYC).", "VASP, r²SCAN ΔSCF core-level binding energy from a ground state and a core-hole run, 3 runs: from 6.1 min (54 atoms, 4×4×4 k-mesh) to 14 min (64 atoms, 54 k-points) on 16 vCPUs (AMD EPYC), summing to 30 min.", "Together these used 8.3 vCPU-hours.", "Its runs, timed or not, include those on its reference."]}}